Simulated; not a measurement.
{"formula": "Ga5P3Se3", "space_group": "Pmm2", "property": "point defect", "of": {"defect": "F on Se's site", "site": ["Se", "1b", 0, 0.5, 0.2591]}, "method": {"name": "HSE06 supercell at one k-point, with the atoms held where r²SCAN left them after a search in PBEsol, and corrected for its size", "program": "VASP 6.6.1, with our DFT code for the band gap and the permittivities, and pydefect 0.10.1 for the correction"}, "notes": ["Charges from +1 to −1 were calculated, in a supercell of 55 atoms whose images lie 9.5 Å apart. There, at one mean-value k-point, away from Γ, VASP relaxed eleven defect structures with PBEsol, and then, with r²SCAN, the best at each charge that the defect held. A relaxation stops, often at its first step in the second functional, once it is predicted to gain under 4 meV more in the first or 8 meV in the second, and that gain is counted. One that runs out of steps may have up to 50 meV left. The size correction (after Kumagai and Oba) uses a static permittivity of 10.4 to 11.9 by axis. Of two sites it is on the one that is lowest at a charge of +1, by 0.89 eV in PBEsol. Its other charges were started only there, and on another site its levels may differ.", "Only the nearest neighbours are listed, so longer bonds may be left out."], "structure": {"cell": {"a": 3.86, "b": 11.578, "c": 5.509}, "sites": [["Ga", "1a", 0, 0, 0], ["Ga", "2g", 0, 0.3365, 0.0084], ["Ga", "2h", 0.5, 0.1632, 0.4969], ["P", "1c", 0.5, 0, 0.7516], ["P", "2g", 0, 0.1667, 0.2493], ["Se", "1b", 0, 0.5, 0.2591], ["Se", "2h", 0.5, 0.3412, 0.7306]], "relaxed_in": "r²SCAN", "starting_structure": "a calculated one, made by putting other elements into a structure from the Materials Project or the Crystallography Open Database and relaxing it with the learned potential PET-OMat"}, "values": {"host_band_gap_eV": 1.59, "stable_charges": [1, -1], "transition_levels": [{"charges": "+1/-1", "above_valence_band_eV": 1.12, "below_conduction_band_eV": 0.47}]}, "ground_state": {"method": "r²SCAN", "program": "our DFT code", "energy_above_hull_meV_per_atom": 6, "magnetic_order": "none"}, "notes_on_the_results": {"notes": ["VASP then ran HSE06 on four of the defect's structures and on the perfect cell, with the atoms held. Those are the states that were stable in r²SCAN or might become so, and the hybrid hasn't tested any other charge. The valence-band top is the perfect cell's highest level, moved by r²SCAN's step from its k-point to the true top, and the gap of 1.6 eV is HSE06's by our DFT code.", "As the Fermi level rises through the gap, the defect's charge goes from +1 to −1. (+1/−1) lies 1.12 eV above the valence-band top and 0.47 eV below the conduction-band bottom. It takes more than one electron at once (negative U), and there the charge 0 lies 0.11 eV higher.", "Counting from the valence-band top, the study from r²SCAN's energies, in the same gap, has (+1/0) at 1.03 eV; (0/−1) at 1.03 eV. That study's energy at a charge of 0 isn't plain r²SCAN's, whose self-interaction tends to spread a carrier. The trapped electron's energy is taken from its orbital, as calculated in the same structure without that carrier. Not all of that study's levels are settled.", "At a charge of +1, it has 2 Ga at 2.00 Å, where Se had 2 Ga at 2.34 Å, and lies 1.0 Å off the site. At a charge of −1, it has 2 Ga at 1.82 to 2.52 Å, where Se had 2 Ga at 2.34 Å, and lies 1.0 Å off the site, and one Ga atom has moved 0.7 Å towards the defect's site.", "With self-interaction taken out, the study in r²SCAN traps an electron 0.56 eV from the conduction-band bottom, at a charge of 0. Methods can differ by half an eV or more on such a carrier, even on one structure.", "The remaining notes are on the crystal's structure and ground state.", "At its size, the gap in r²SCAN is typically 20 to 40% too narrow, by our tests, and can be under half the real one."], "on_the_method": {"known_error": "Twenty donors' levels were 0.13 eV from measured ones on average, but the eight deeper than 0.1 eV were 0.3 off and the worst 1.2."}}, "run_times": {"this_property": ["Our DFT code, r²SCAN single point (11 atoms, 32 k-points): 10 s on 4 vCPUs (AMD EPYC).", "Our DFT code, HSE06 single point with band energies (11 atoms, 64 k-points, bands at 4 k-points): 1.8 min on 16 vCPUs (AMD EPYC).", "Our DFT code, r²SCAN single point with band energies (11 atoms, 72 k-points, bands at 4 k-points): 13 s on 4 vCPUs (AMD EPYC).", "Our DFT code, r²SCAN DFPT Γ-point phonons, permittivity and Born charges with their ground state (11 atoms, 100 k-points, 384-point k-mesh for the density and further k-points of its own for the field's response): 87 s on 16 vCPUs (AMD EPYC).", "pydefect, finite-size charge corrections, 15 runs: 2 to 5 s each on 4 vCPUs (AMD EPYC), summing to 38 s.", "Its runs, timed or not, include those on the perfect crystal, and the semilocal search for the defect's structures."]}}